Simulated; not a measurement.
{"formula": "MgTi2W", "space_group": "P4/mmm", "property": "relaxed structure and formation energy", "method": {"name": "r²SCAN", "program": "our DFT code", "known_error": "On alloys and other crystals with few anions or none in our tests, it missed measured formation enthalpies by 0.05 eV per atom and volumes by 1.5% on average. Its competing phases and elements may have used any of our builds. Put on one zero, their energies agreed within 0.13 meV per atom in nine of ten, but about one magnetic run in fifty ended in another state."}, "notes": ["A learned potential took the relaxation's first steps, and DFT finished it. No distortion of lower symmetry was looked for, except any that an order of spins or orbitals brings, so the crystal may be unstable against one.", "The values with spin–orbit coupling rest on a further run, with no atom moved. All the others leave it out. In our tests on six compounds, our DFT code and VASP differed by 0.01 eV per atom on average in the coupling's effect on the formation energy.", "The hull is built from a list of measured and predicted phases of these elements, in the same method. Most of those were relaxed by a learned potential and then loosely by DFT, which in a few left the potential's cell as it was.", "In our tests the cohesive energies of 22 transition metals missed by 0.4 eV per atom on average, and a compound carries its elements' errors in proportion.", "The states at the Fermi level are averaged over about 0.1 eV.", "The formation energy is relative to hcp Mg, ω-Ti (lower in r²SCAN than its usual form) and bcc W.", "Our list of phases has no other structure of this formula, so none was compared."], "structure": {"cell": {"a": 3.245, "c": 6.746}, "sites": [["Mg", "1a", 0, 0, 0], ["Ti", "2h", 0.5, 0.5, 0.2881], ["W", "1b", 0, 0, 0.5]], "relaxed_in": "r²SCAN", "before_relaxation": {"source": "a calculated one from the Alexandria database", "space_group": "P4/mmm", "cell": {"a": 3.256, "c": 6.733}, "sites": [["Mg", "1a", 0, 0, 0], ["Ti", "2h", 0.5, 0.5, 0.287], ["W", "1b", 0, 0, 0.5]]}}, "values": {"formation_energy_eV_per_atom": 0.057, "energy_above_hull_meV_per_atom": 84, "cohesive_energy_eV_per_atom": 4.7, "band_gap_eV": 0.0, "states_at_fermi_level_per_eV_per_atom": 0.88, "unenhanced_sommerfeld_coefficient_mJ_per_K2_per_mol_of_atoms": 2.07, "density_g_per_cm3": 7.1, "volume_Å3_per_atom": 17.76, "magnetic_order": "none", "formation_energy_with_spin_orbit_eV_per_atom": 0.068, "band_gap_with_spin_orbit_eV": 0.0, "states_at_fermi_level_with_spin_orbit_per_eV_per_atom": 0.9, "dimensions_of_bonding": 3, "is_polar": false, "nearest_neighbours_Å": {"Ti–W": 2.7, "Mg–Ti": 3.01}, "neighbours": {"Mg": "8 Ti at 3.01 Å, 4 Mg at 3.24 Å and 2 W at 3.37 Å", "Ti": "4 W at 2.70 Å, 5 Ti (1 at 2.86 and 4 at 3.24 Å) and 4 Mg at 3.01 Å", "W": "8 Ti at 2.70 Å, 4 W at 3.24 Å and 2 Mg at 3.37 Å"}, "lowest_mixture_of_other_formulas": [{"formula": "Ti", "share_of_atoms": 0.438}, {"formula": "TiW4", "space_group": "R-3m", "share_of_atoms": 0.312, "formation_energy_eV_per_atom": -0.085, "structure_is_from": "our own calculations"}, {"formula": "Mg", "share_of_atoms": 0.25}], "energy_above_that_mixture_meV_per_atom": 84}, "notes_on_the_results": {"notes": ["No lower state came from starting with parallel or opposed spins. The first, coarse run had moments, which died in the relaxation."]}, "run_times": {"relaxation_and_ground_state": ["The learned potential PET-MAD, first guess at the structure, which DFT may not use (4 atoms): 12 s on 4 vCPUs (AMD EPYC).", "Our DFT code, r²SCAN single point, 18 runs: from 6 s (4 atoms, 432 k-points, light settings) to 23 s (8 atoms, 243 k-points, spin-polarised, light settings) on 4 vCPUs (AMD EPYC), summing to 3.3 min.", "Our DFT code, r²SCAN relaxation, 2 runs (4 atoms, 512 k-points, spin-polarised, 7 steps): 20 to 23 s each on 4 vCPUs (AMD EPYC).", "Our DFT code, r²SCAN relaxation (4 atoms, 2,800 k-points, 5 steps): 10 s on 16 vCPUs (AMD EPYC).", "Our DFT code, r²SCAN single point with band energies (4 atoms, 576 k-points, bands at 269 k-points): 13 s on 4 vCPUs (AMD EPYC).", "Our DFT code, r²SCAN single point with density of states (4 atoms, 2,000 k-points): 16 s on 4 vCPUs (AMD EPYC).", "Our DFT code, r²SCAN+SOC single point with density of states (4 atoms, 2,000 k-points): 16 s on 16 vCPUs (AMD EPYC).", "Together these used 26 vCPU-minutes."]}}